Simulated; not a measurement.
{"formula": "HfNbSn", "space_group": "P4/nmm", "property": "Bader charges", "method": {"name": "r²SCAN, with Bader's analysis of the density", "program": "our DFT code", "known_error": "In our tests on over 100 crystals, our DFT code's and VASP's mean charges of an element differed by 0.01 e in the median, and by about 0.3 e at most, in perchlorates, where our DFT code's match a calculation with all the electrons."}, "notes": ["A Bader charge is not an oxidation state: in a salt it's usually smaller, and in an alloy it also counts how the atoms share the space.", "Our own script averages the atoms' charges, and gives any maximum of the density on a bond between two like atoms of a non-metal or metalloid to those atoms.", "Electrons between the atoms, as in an electride, count as an atom's unless the density has a maximum there.", "The values leave out spin–orbit coupling."], "caution": "The crystal's structure or ground state is in some doubt; see the notes after the results.", "values": {"mean_charges_e": {"Hf": 1.25, "Nb": 0.36, "Sn": -1.61}, "mean_basin_volumes_Å3": {"Hf": 17.4, "Nb": 17.9, "Sn": 27.2}}, "structure": {"origin_choice": 2, "cell": {"a": 3.988, "c": 7.85}, "sites": [["Hf", "2c", 0.25, 0.25, 0.3624], ["Nb", "2a", 0.75, 0.25, 0], ["Sn", "2c", 0.25, 0.25, 0.733]], "relaxed_in": "r²SCAN", "starting_structure": "a guess, made by putting other elements into a structure that a learned potential had relaxed, and scaling its cell"}, "ground_state": {"method": "r²SCAN", "program": "our DFT code", "energy_above_hull_meV_per_atom": 14, "magnetic_order": "none"}, "notes_on_the_results": {"notes": ["The remaining notes are on the crystal's structure and ground state.", "The crystal lies 14 meV per atom above another structure of this formula, one from Alexandria in space group I4/mmm."]}, "run_times": {"this_property": ["Our DFT code, r²SCAN single point with Bader charges (6 atoms, 810 k-points): 35 s on 4 vCPUs (Intel Xeon)."]}}